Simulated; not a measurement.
{"formula": "HgGa2Se4", "space_group": "I-4", "property": "relaxed structure and ground state", "method": {"name": "vdW-DF-cx", "program": "VASP 6.6.1", "in_general": "The crystal is relaxed with density functional theory in VASP, a plane-wave PAW code, using vdW-DF-cx, a nonlocal van der Waals functional, with spin. DFT starts from a learned potential's guess (PET-MAD or PET-OMat) where that lies near the starting structure, and from the starting structure too where the guess goes far. A few collinear magnetic orders are tried wherever a moment survives, and the relaxation keeps the starting symmetry unless such an order lowers it. All this is at 0 K, for perfectly ordered crystals, without zero-point energy, spin–orbit coupling or a Hubbard U. VASP gives the energies, forces and stresses, and our own optimiser moves the atoms and the cell, with the stress corrected for the finite cutoff."}, "structure": {"cell": {"a": 5.733, "c": 10.829}, "sites": [["Hg", "2a", 0, 0, 0], ["Ga", "2b", 0, 0, 0.5], ["Ga", "2c", 0, 0.5, 0.25], ["Se", "8g", 0.2179, 0.2465, 0.6422]], "relaxed_in": "vdW-DF-cx", "starting_structure": "a calculated one from the Materials Project", "before_relaxation": {"space_group": "I-4", "cell": {"a": 5.803, "c": 10.873}, "sites": [["Hg", "2a", 0, 0, 0], ["Ga", "2b", 0, 0, 0.5], ["Ga", "2c", 0, 0.5, 0.25], ["Se", "8g", 0.225, 0.237, 0.6388]]}}, "values": {"volume_Å3_per_atom": 25.42, "density_g_per_cm3": 6.12, "formation_energy_eV_per_atom": -0.464, "band_gap_eV": 0.87, "least_direct_gap_eV": 0.87, "magnetic_order": "none"}, "notes_on_the_results": {"notes": ["Relaxed HgGa₂Se₄: space group I-4, 7 atoms in the primitive cell, 25.42 Å³ per atom, 6.12 g/cm³", "Neighbours: Hg has 4 Se at 2.66 Å [HgSe₄ tetrahedron]. Ga1 has 4 Se at 2.43 Å [GaSe₄ tetrahedron, angles 102 to 114°]. Ga2 has 4 Se at 2.44 Å [GaSe₄ tetrahedron, angles 103 to 123°]. Se has 2 Ga at 2.43 and 2.44 Å and 1 Hg at 2.66 Å. The shortest Hg–Ga distance is 3.94 Å and Ga–Ga 3.94 Å.", "Formation energy: −0.464 eV per atom, from β-Hg (space group I4/mmm; vdW-DF-cx puts this form 13 meV per atom lower than α-Hg), α-Ga (space group Cmce) and trigonal Se (space group P3_121).", "Magnetism: no moments survive from a start with parallel spins.", "Band gap (vdW-DF-cx): 0.87 eV, direct, at Γ."]}, "run_times": {"this_calculation": ["VASP, vdW-DF-cx single point, 2 runs (7 atoms): 24 s (32 k-points, spin-polarised, light settings) and 39 s (128 k-points) on 16 vCPUs.", "The learned potential PET-OMat, finite-difference Hessian to precondition DFT's relaxation (7 atoms): 6 s on 4 vCPUs (AMD EPYC).", "VASP, vdW-DF-cx relaxation (7 atoms, 4×4×4 k-mesh, 3 steps): 1.7 min on 16 vCPUs (AMD EPYC).", "VASP, vdW-DF-cx single point with band energies (7 atoms, 128 k-points, bands at 129 k-points): 66 s on 16 vCPUs (AMD EPYC).", "Together these used 61 vCPU-minutes."]}}